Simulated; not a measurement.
{"formula": "CaY2S4", "space_group": "Pnma", "property": "lattice thermal conductivity", "of": {"temperature_K": 600}, "method": {"name": "the phonons' Boltzmann equation with three-phonon, four-phonon and isotope scattering, and wave-like tunnelling between branches, on forces from r²SCAN", "program": "The DFT code, phono3py 4.13 and FourPhonon 1.3, with our own scripts for the force constants", "known_error": "In our test of r²SCAN near 300 K on 44 crystals that are bonded in three dimensions, it lay typically 13% above single crystals' measured values and 50% above polycrystals', and one in ten was off by a factor of 2."}, "notes": ["The crystal is taken as perfectly ordered, and any mixing of its elements on one kind of site, as in a solid solution, would usually lower the conductivity, and greatly if their masses differ widely.", "The conductivity is a mean over directions, for the perfect lattice as it is at 0 K, whether or not that survives to this temperature.", "The force constants were fitted to the forces in 50 randomly displaced supercells, with Born charges found by perturbation theory with r²SCAN.", "The strongest bonds set the cubic forces' share, which says little of a loosely held atom.", "The carriers' medians are weighted by the heat that each mode carries, and that of the free path needn't be the product of the other two. These medians follow whichever modes still carry the heat, so more scattering can raise them.", "Branches are counted from the lowest at each wavevector.", "The phonons' mesh has 325 wavevectors, and a listed mode's share of the heat is that of all its equivalent wavevectors together. The modes nearest Γ also stand for the longer waves that the mesh misses, so their shares, and those of the lowest frequencies, depend on the mesh.", "Tunnelling between branches is in the conductivity, and is left out of the shares of the heat and of the medians.", "The grains' walls are taken to scatter every phonon. The values by axis within one grain have the bulk crystal's tunnelling.", "An element's sites are numbered in the order in which the structure lists them.", "Wavevectors q are in the reciprocal axes of the conventional cell.", "The remaining notes are on the crystal's structure and ground state.", "The gap in r²SCAN is typically 20 to 30% too narrow, by our tests."], "caution": "The crystal's structure or ground state is in some doubt; see the notes after the results.", "values": {"conductivity_W_per_m_K": 1.8, "conductivity_by_axis_W_per_m_K": {"a": 1.6, "b": 2.6, "c": 1.4}, "isotopically_pure_conductivity_W_per_m_K": 1.9, "conductivity_in_100_nm_grains_W_per_m_K": 1.5, "conductivity_by_axis_within_one_100_nm_grain_W_per_m_K": {"a": 1.2, "b": 2.3, "c": 1.1}, "frequency_below_which_heat_is_carried_in_100_nm_grains_cm-1": {"50%": 66, "90%": 160}, "percent_of_heat_by_the_lowest_three_branches_in_100_nm_grains": 44, "lattice_thermal_diffusivity_mm2_per_s": 1.1, "isochoric_heat_capacity_MJ_per_m3_K": 1.71, "heat_carriers": {"median_free_path_nm": 13, "median_speed_km_per_s": 2.8, "median_lifetime_ps": 4.0, "percent_of_heat_capacity_that_carries_half_the_heat": 0.9}, "frequency_below_which_heat_is_carried_cm-1": {"50%": 55, "90%": 142}, "percent_of_heat_by_frequency_cm-1": {"0 to 40": 29, "40 to 60": 27, "60 to 80": 12, "80 to 100": 10, "100 to 120": 7, "120 to 140": 4, "140 to 160": 3, "160 to 180": 1, "180 to 200": 2, "over 200": 5}, "percent_of_heat_by_branch": {"1": 14, "2": 18, "3": 22, "4": 4, "5": 4, "6": 3, "7 to 84": 34}, "modes_that_carry_the_most_heat": [{"branch": 3, "at": "q = (1/5, 0, 0)", "equivalent_wavevectors": 2, "frequency_cm-1": 28, "speed_km_per_s": 5.5, "lifetime_ps": 37, "percent_of_heat": 4.7}, {"branch": 3, "at": "q = (0, 1/13, 0)", "equivalent_wavevectors": 2, "frequency_cm-1": 42, "speed_km_per_s": 6.2, "lifetime_ps": 13, "percent_of_heat": 2.8}, {"branch": 3, "at": "q = (1/5, 0, 1/5)", "equivalent_wavevectors": 4, "frequency_cm-1": 41, "speed_km_per_s": 5.5, "lifetime_ps": 12, "percent_of_heat": 2.5}, {"branch": 3, "at": "q = (0, 0, 1/5)", "equivalent_wavevectors": 2, "frequency_cm-1": 28, "speed_km_per_s": 5.5, "lifetime_ps": 20, "percent_of_heat": 2.5}, {"branch": 2, "at": "q = (1/5, 1/13, 1/5)", "equivalent_wavevectors": 8, "frequency_cm-1": 35, "speed_km_per_s": 3.4, "lifetime_ps": 13, "percent_of_heat": 2.3}, {"branch": 2, "at": "q = (1/5, 1/13, 0)", "equivalent_wavevectors": 4, "frequency_cm-1": 28, "speed_km_per_s": 3.3, "lifetime_ps": 22, "percent_of_heat": 2.1}, {"branch": 3, "at": "q = (0, 1/13, 1/5)", "equivalent_wavevectors": 4, "frequency_cm-1": 45, "speed_km_per_s": 5.6, "lifetime_ps": 7.7, "percent_of_heat": 2.1}, {"branch": 2, "at": "q = (1/5, 0, 1/5)", "equivalent_wavevectors": 4, "frequency_cm-1": 21, "speed_km_per_s": 2.9, "lifetime_ps": 29, "percent_of_heat": 1.8}], "heat_capacity_weighted_anharmonic_linewidth_percent_of_frequency": 3.4, "cubic_forces_at_classical_thermal_displacements_percent_of_harmonic": 25, "four_phonon_percent_of_heat_carrying_phonons_scattering": 9, "tunnelling_percent_of_conductivity": 18}, "structure": {"cell": {"a": 12.997, "b": 3.898, "c": 13.133}, "sites": [["Ca", "4c", 0.1298, 0.25, 0.0819], ["Y", "4c", 0.3541, 0.25, 0.2967], ["Y", "4c", 0.3917, 0.25, 0.9168], ["S", "4c", 0.0288, 0.25, 0.8824], ["S", "4c", 0.2442, 0.25, 0.4744], ["S", "4c", 0.2821, 0.25, 0.737], ["S", "4c", 0.4672, 0.25, 0.1173]], "relaxed_in": "r²SCAN", "starting_structure": "a calculated one from the Materials Project"}, "ground_state": {"method": "r²SCAN", "program": "dft", "energy_above_hull_meV_per_atom": 0, "magnetic_order": "none"}, "notes_on_the_results": {"notes": ["The conductivity would be 9% higher without four-phonon scattering, and unchanged in the relaxation-time approximation.", "Our own correction for the longest sound waves, which phono3py's mesh samples poorly, gives 10% of the conductivity.", "Tunnelling isn't calculated again for the mean values without four-phonon scattering, with one isotope of each element and in grains, but is held at 0.34 W/(m K).", "By the fitted force constants, the lowest optical mode at Γ is 41 cm⁻¹, moving the atoms mostly along b, with 58% of its kinetic energy on Y (29% on Y2 and 29% on Y1) and 35% on S; and the lowest mode of the waves that double the cell, at q = (0, 0, 1/2), is 27 cm⁻¹, moving the atoms mostly along b, with 54% of its kinetic energy on Y (27% on Y2 and 27% on Y1), 36% on S and 10% on Ca. Under 40 cm⁻¹ the fit can be off by tens of cm⁻¹, and can hide a weak instability.", "A separate calculation of its harmonic spectrum, by frozen waves, found no imaginary mode at its own wavevectors.", "The remaining notes are on the crystal's structure and ground state.", "Learned potentials relaxed some other structures of this formula and put them higher, and DFT didn't calculate them, so one may still be lower."]}, "run_times": {"this_property": ["Drawing of randomly displaced supercells: 2 s on 4 vCPUs (AMD EPYC).", "r²SCAN single point, 54 runs: from 19 s (84 atoms, 5 k-points) to 97 s (140 atoms, 2×2×2 k-mesh) on 16 vCPUs (AMD EPYC), summing to 36 min.", "r²SCAN DFPT permittivity and Born charges with their ground state (28 atoms, 24 k-points, further k-points of its own for the field's response): 6 s on one H100 GPU.", "phono3py and FourPhonon, phonon Boltzmann transport with three-phonon scattering and randomly sampled four-phonon processes, after a fit of force constants to given forces (28 atoms, 325 three-phonon q-points): 5.7 min on 16 vCPUs (AMD EPYC).", "Together these used 11 vCPU-hours and 6 s of an H100."]}}